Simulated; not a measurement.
{"formula": "Na2PtSe2", "space_group": "Cmc2_1", "property": "second-order optical susceptibility", "method": {"name": "r²SCAN perturbation theory to third order, for the electrons at low frequency with the ions held", "program": "The DFT code, with our own scripts for the figures over directions", "known_error": "In our tests on CdTe, ZnGeP₂, GaAs and ZnO, whose gaps in r²SCAN are under 1.5 eV, the largest entries were 1.2, 1.2, 1.35 and 3.2 times those measured with infrared light (ZnO's by Zu et al., arXiv:2304.14532), and a smaller entry was far rougher."}, "notes": ["The response has local fields but no excitons, and keeps r²SCAN's own gap, which is about 1.4 eV on its k-mesh, though a mesh can miss the band edges.", "d is half of χ⁽²⁾, in Voigt's notation with x, y and z along a, b and c. Symmetry, and Kleinman's at low frequency, gives the entries that aren't listed, and all change sign in the inverted crystal.", "A powder's d is Kurtz and Perry's root mean square over orientations, which ignores phase matching. The largest d is a size, without its sign.", "The values leave out spin–orbit coupling.", "The remaining notes are on the crystal's structure and ground state.", "The gap in r²SCAN is typically 20 to 30% too narrow, by our tests."], "values": {"powder_d_pm_per_V": 27.7, "largest_d_with_pump_and_harmonic_polarised_alike_pm_per_V": 49.1, "light_polarised_for_that_d": "at θ = 52° from z and φ = 0° from x", "d_pm_per_V": {"d31": 39.9, "d33": 14.2, "d32": -1.12}, "refractive_indices_for_light_polarised": {"along a": 3.073, "along b": 2.169, "along c": 2.368}, "miller_ratio_pm_per_V": 0.159}, "structure": {"cell": {"a": 3.709, "b": 10.748, "c": 11.309}, "sites": [["Na", "4a", 0, 0.0618, 0], ["Na", "4a", 0, 0.3253, 0.2287], ["Pt", "4a", 0, 0.3632, 0.882], ["Se", "4a", 0, 0.0511, 0.2611], ["Se", "4a", 0, 0.2225, 0.503]], "relaxed_in": "r²SCAN", "starting_structure": "a calculated one from the Materials Project"}, "ground_state": {"method": "r²SCAN", "program": "dft", "energy_above_hull_meV_per_atom": 0, "magnetic_order": "none"}, "notes_on_the_results": {"notes": ["Miller's ratio is the powder's d over the cube of the mean linear susceptibility. The run bounds its own numerical error at 0.01 pm/V in an entry of d.", "The remaining notes are on the crystal's structure and ground state.", "An estimate puts this formula's other structure higher. It rests on a stored DFT result in the DFT code's r²SCAN+rVV10, shifted by a fit to the scale of the DFT code's r²SCAN. Only the shift depends on a structure that a learned potential relaxed."]}, "run_times": {"this_property": ["r²SCAN DFPT Raman tensors and χ⁽²⁾ with their ground state (10 atoms, 72 k-points, 484-point k-mesh for the density and further k-points of its own for the field's response): 5.8 min on 16 vCPUs (Intel Xeon)."]}}